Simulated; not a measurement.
{"formula": "TaAs", "space_group": "I4_1md", "property": "surface energy and work function", "of": {"face": "(1 0 3)", "terminations": ["Ta, with TaAs at 0.65 Å beneath it as cut", "As, with TaAs at 0.65 Å beneath it as cut"]}, "method": {"name": "r²SCAN on a slab", "program": "our DFT code", "known_error": "In our r²SCAN tests, work functions were 0.2 eV too low on average and up to 0.7 (37 faces of 16 crystals), and five elements' mean surface energies within 21% of measurement; compounds' are untested."}, "notes": ["The surface stress is rough: in our test on one face of a metal, it went from 0.8 to 1.9 N/m with the mesh and the thickness.", "The cut breaks 18.6 Ta–As (2.61 to 2.62 Å) and 18.6 Ta–Ta (3.40 to 3.44 Å) bonds per nm², for the two new faces together.", "The slab's two sides differ, so its energy and stress are their means, and any pair of numbers is in the order of the terminations.", "The slab is bare and stoichiometric. A learned potential (PET-OMat) chose its cut and starting positions, from which r²SCAN relaxed it, with its middle held. A reconstruction may have been missed, and no other thickness was tried.", "The values leave out spin–orbit coupling."], "caution": "Some of these results are doubtful; see the notes after them.", "values": {"mean_surface_energy_J_per_m2": 1.86, "work_function_eV": [4.88, 4.8], "mean_tensile_surface_stress_averaged_over_directions_N_per_m": 3.0, "outer_atoms_move_out_from_slab_middle_A": [{"Ta": -0.56}, {"As": 0.04}]}, "structure": {"cell": {"a": 3.442, "c": 11.713}, "sites": [["Ta", "4a", 0, 0, 0], ["As", "4a", 0, 0, 0.4174]], "relaxed_in": "r²SCAN", "starting_structure": "a calculated one from the Materials Project", "slab": {"atoms": 24, "thickness_A": 15.5, "surface_cell": {"a": 3.44, "b": 7.99, "gamma": 102.4}}}, "ground_state": {"method": "r²SCAN", "program": "our DFT code", "energy_above_hull_meV_per_atom": 0, "magnetic_order": "none"}, "notes_on_the_results": {"notes": ["Relaxing moves As atoms by up to 2.0 Å, so the values are of a face that has rearranged, and may no longer end as it was cut.", "The remaining notes are on the crystal's structure and ground state.", "Only estimates put some other structures of this formula higher, so one may still be lower. They rest partly on a stored DFT result in VASP's r²SCAN, shifted by a fit to the scale of our DFT code's r²SCAN, and partly on a structure that a learned potential relaxed, and DFT didn't.", "The ground state's bands, in r²SCAN, touch or overlap only slightly, and that functional can close a real gap."]}, "run_times": {"this_property": ["The learned potential PET-OMat, screening and relaxations of candidate slabs, 3 runs (at most 112 atoms): from 20 s (1 face) to 89 s (12 faces) on 16 vCPUs, summing to 2.6 min.", "Our DFT code, r²SCAN relaxation in a fixed cell, 4 runs (cell with vacuum): from 96 s (12 atoms, 121 k-points, 6 steps) to 23 min (24 atoms, 55 k-points, 20 steps) on 16 vCPUs, summing to 57 min.", "Our DFT code, r²SCAN single point, 5 runs: from 21 s (12 atoms, 256 k-points, cell with vacuum) to 5.7 min (40 atoms, 72 k-points, cell with vacuum) on 16 vCPUs, summing to 9.9 min.", "Our DFT code, r²SCAN single point, 3 runs (4 atoms): from 50 s (3,072 k-points) to 2.1 min (2,912 k-points) on 4 vCPUs (AMD EPYC), summing to 4.6 min.", "Together these used 19 vCPU-hours.", "These runs were for 4 cuts of its faces together."]}}